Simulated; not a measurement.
{"formula": "Tl4PbTe3", "space_group": "I4/mcm", "property": "an insulator's band gap by Slater's half-occupation idea, a semilocal stand-in for GW", "method": {"name": "the DFT-1/2 method, starting from the crystal as relaxed in r²SCAN+rVV10", "program": "VASP 6.6.1; Quantum ESPRESSO 7.5 for the free atoms' tabulated potentials", "run_in": "PBEsol-1/2", "in_general": "Ferreira, Marques and Teles's method (2008) adds to PBEsol the change in an atom's potential on losing half an electron, cut off to give the widest gap. It is self-consistent, without spin–orbit coupling. Against Tran and Blaha's measured gaps (2017), ours average 0.3 eV too wide for 32 semiconductors (at worst 1.0), and too narrow for five wide-gap oxides (0.5), seven wide-gap halides (1.0), and copper(I) oxide and halides (0.9). Quantum ESPRESSO's atomic code gives that change in the potential, and VASP the levels. Our own scripts trim the change, add it to the PAW data, choose the shells and radii, and find the band edges.", "caveats": ["Its base functional and its rule for d shells were kept here partly because the alternatives overshot measured gaps further, and this crystal may have been among those compared."]}, "values": {"band_gap_in_PBEsol-1/2_in_eV": 1.32, "excess_of_the_least_direct_gap_over_the_band_gap_in_PBEsol-1/2_in_eV": 0}, "structure": {"cell": {"a": 8.87, "c": 13.137}, "sites": [["Tl", "16l", 0.146, 0.646, 0.1605], ["Pb", "4c", 0, 0, 0], ["Te", "4a", 0, 0, 0.25], ["Te", "8h", 0.3356, 0.8356, 0]], "relaxed_in": "r²SCAN+rVV10", "starting_structure": "a measured one from the Crystallography Open Database"}, "notes_on_the_results": {"notes": ["Band gap in PBEsol-1/2, by VASP, on the structure that r²SCAN+rVV10 gave: 1.32 eV, direct, at Γ.", "In plain PBEsol, the valence top's projection on the atoms' orbitals is 50% Te p and 46% Tl s. Half an electron was taken from each of Te 5p and Tl 6s.", "The radii were scanned on a coarser k-mesh, where plain PBEsol gives no gap. Each shell was scanned with the other kept shells corrected. With Te 5p's potential cut off at 1.82, 2.13 and 2.49 Å, the gap is 1.15, 1.32 and 1.19 eV, against 0.39 without it, so 2.16 Å was taken, at the peak of a curve through those. With Tl 6s's potential cut off at 1.28, 1.50 and 1.75 Å, the gap is 1.18, 1.32 and 1.14 eV, against 0.80 without it, so 1.48 Å was taken, at the peak of a curve through those.", "With the correction, the projection is 54% Te p and 43% Tl s at the valence top, and 46% Pb p, 30% Tl p and 20% Te s at the conduction bottom. Spin–orbit coupling, which is left out, would lower a bottom of Pb p and narrow the gap.", "Band gap in r²SCAN+rVV10 itself, by our DFT code in the ground state: 0.36 eV, direct, at Γ."]}, "run_times": {"this_calculation": ["VASP, PBEsol-1/2 ground state and band-edge search, with the coarser runs that choose the correction (16 atoms, 75 k-points): 12 min on 16 vCPUs (AMD EPYC)."]}}